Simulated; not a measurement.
{"formula": "Y2Ga8Al", "space_group": "P4/mmm", "property": "electric field gradients and quadrupole couplings", "method": {"name": "r²SCAN", "program": "dft", "known_error": "In our tests on 74 crystals, 83 quadrupole couplings of various elements lay typically 10% from the measured ones, and within 25% four times in five, though small ones can be far off."}, "notes": ["The gradients are for atoms at rest. Vzz is the tensor's principal value of largest size. A coupling is the size of eQVzz/h, for the isotope's tabulated quadrupole moment Q (Stone, IAEA, INDC(NDS)-0833, 2021). A site's number counts its element's sites in the structure's order."], "caution": "Some of these results are doubtful; see the notes after them.", "values": {"sites": {"Y": {"Vzz_1e21_V_per_m2": -1.35, "asymmetry": 0.0}, "Ga1": {"Vzz_1e21_V_per_m2": 7.12, "asymmetry": 0.01, "isotope": "69Ga", "quadrupole_coupling_size_MHz": 29.4, "highest_NQR_line_MHz": 14.7}, "Ga2": {"Vzz_1e21_V_per_m2": 6.29, "asymmetry": 0.0, "isotope": "69Ga", "quadrupole_coupling_size_MHz": 26.0, "highest_NQR_line_MHz": 13.0}, "Ga3": {"Vzz_1e21_V_per_m2": 8.64, "asymmetry": 0.18, "isotope": "69Ga", "quadrupole_coupling_size_MHz": 35.7, "highest_NQR_line_MHz": 18.0}, "Al": {"Vzz_1e21_V_per_m2": -0.05, "asymmetry": 0.0, "Vzz_axis": "along c", "isotope": "27Al", "quadrupole_coupling_size_MHz": 0.168, "highest_NQR_line_MHz": 0.05}}}, "structure": {"cell": {"a": 4.393, "c": 10.982}, "sites": [["Y", "2g", 0, 0, 0.3098], ["Ga", "2e", 0, 0.5, 0.5], ["Ga", "2h", 0.5, 0.5, 0.3111], ["Ga", "4i", 0, 0.5, 0.1263], ["Al", "1a", 0, 0, 0]], "relaxed_in": "r²SCAN", "starting_structure": "a calculated one from the Alexandria database"}, "ground_state": {"method": "r²SCAN", "program": "dft", "energy_above_hull_meV_per_atom": 81, "magnetic_order": "none"}, "notes_on_the_results": {"notes": ["At Al, a coarser mesh of k-points changes the gradient by 13%.", "By Löwdin's projections, Al's p orbital along the axis of Vzz holds 0.71 electrons, and the two across it 0.69 each on average. These counts move charge from anions to cations, so they compare only between sites with like neighbours, and to about 0.03 electron. In our tests an imbalance of under 0.2 electron followed the gradient poorly.", "At Y, Ga1, Ga2 and Ga3, a coarser mesh of k-points may change the gradient by up to a quarter, or by 0.04 × 10²¹ V/m² where it is small."]}, "run_times": {"this_property": ["r²SCAN single point with electric field gradients (11 atoms, 800 k-points): 8 s on 16 vCPUs (AMD EPYC).", "r²SCAN single point with electric field gradients (11 atoms, 384 k-points): 25 s on 4 vCPUs (AMD EPYC).", "r²SCAN single point (11 atoms, 384 k-points): 27 s on 4 vCPUs (AMD EPYC).", "Together these used 5.6 vCPU-minutes."]}}